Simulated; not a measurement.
{"formula": "Ti2Co3Ni3", "space_group": "Pmmm", "property": "Bader charges", "method": {"name": "r²SCAN, with Bader's analysis of the density", "program": "our DFT code", "known_error": "In our tests on over 100 crystals, our DFT code's and VASP's mean charges of an element differed by 0.01 e in the median, and by about 0.3 e at most, in perchlorates, where our DFT code's match a calculation with all the electrons."}, "notes": ["Sites are numbered by element in the order of the structure's list, and are given only where an element's atoms differ by 0.05 e or more.", "A Bader charge is not an oxidation state: in a salt it's usually smaller, and in an alloy it also counts how the atoms share the space.", "Our own script averages the atoms' charges, and gives any maximum of the density on a bond between two like atoms of a non-metal or metalloid to those atoms.", "Electrons between the atoms, as in an electride, count as an atom's unless the density has a maximum there.", "The remaining notes are on the crystal's structure and ground state.", "r²SCAN puts the magnetic metals Cr, Fe and Co too low in energy beside many of their compounds, so one that has been made can seem unstable, most of all where that element is among its competing phases.", "r²SCAN can give a metal moments that are too large, or that the real one lacks, and can choose the wrong order."], "values": {"mean_charges_e": {"Ti": 1.42, "Co": -0.39, "Ni": -0.56}, "charges_of_unlike_sites_e": {"Ni1": -0.51, "Ni2": -0.61, "Ni3": -0.55}, "mean_basin_volumes_Å3": {"Ti": 8.8, "Co": 12.2, "Ni": 12.5}}, "structure": {"cell": {"a": 3.59, "b": 3.535, "c": 7.217}, "sites": [["Ti", "2q", 0, 0, 0.2467], ["Co", "1b", 0.5, 0, 0], ["Co", "2t", 0.5, 0.5, 0.2478], ["Ni", "1d", 0.5, 0, 0.5], ["Ni", "1e", 0, 0.5, 0], ["Ni", "1g", 0, 0.5, 0.5]], "relaxed_in": "r²SCAN", "starting_structure": "a calculated one from the Alexandria database"}, "ground_state": {"method": "r²SCAN", "program": "our DFT code", "energy_above_hull_meV_per_atom": 22, "magnetic_order": "ferromagnetic"}, "run_times": {"this_property": ["Our DFT code, r²SCAN single point with Bader charges (8 atoms, 968 k-points, spin-polarised): 59 s on 16 vCPUs (AMD EPYC)."]}}